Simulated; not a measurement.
{"formula": "ScAg2", "space_group": "I4/mmm", "property": "relaxed structure and ground state", "method": {"name": "r²SCAN+D4", "program": "dft", "in_general": "The crystal is relaxed with density functional theory in a plane-wave PAW code, using r²SCAN+D4, with spin. That is r²SCAN, a meta-GGA functional, with the D4 correction for dispersion forces. DFT starts from a learned potential's guess (PET-MAD or PET-OMat) where that lies near the starting structure, and from the starting structure too where the guess goes far. A few collinear magnetic orders are tried wherever a moment survives, and the relaxation keeps the starting symmetry unless such an order lowers it. All this is at 0 K, for perfectly ordered crystals, without zero-point energy, spin–orbit coupling or a Hubbard U. D4 adds an attraction between pairs of atoms, whose strength goes by their elements, their numbers of neighbours and their estimated charges, and a term for triples. For many elements the pairs' strength can change abruptly with the number of neighbours, which put steps of up to 40 meV per atom in the energies of their measured crystals as we scaled the cells. Such steps turned up with Be, Na, Mg, K, Ca, Cr, Mn, Fe, Co, Ni, Rb, Sr, Tc, Ru, Pd, In, Sn, Cs, Ba, Eu, Re, Os, Tl and Pb, though seldom with some of them. Smaller ones, of up to about 7 meV per atom, also turned up with some of the other elements, most often Mo and W."}, "structure": {"cell": {"a": 3.519, "c": 8.882}, "sites": [["Sc", "2a", 0, 0, 0], ["Ag", "4e", 0, 0, 0.3331]], "relaxed_in": "r²SCAN+D4", "starting_structure": "a calculated one from the Materials Project", "before_relaxation": {"space_group": "I4/mmm", "cell": {"a": 3.538, "c": 8.926}, "sites": [["Sc", "2a", 0, 0, 0], ["Ag", "4e", 0, 0, 0.3334]]}}, "values": {"volume_Å3_per_atom": 18.33, "density_g_per_cm3": 7.87, "formation_energy_eV_per_atom": -0.291, "band_gap_eV": 0.0, "magnetic_order": "none"}, "notes_on_the_results": {"notes": ["Relaxed ScAg₂: space group I4/mmm, 3 atoms in the primitive cell, 18.33 Å³ per atom, 7.87 g/cm³", "Neighbours: Sc has 10 Ag (8 at 2.90 and 2 at 2.96 Å) and 4 Sc at 3.52 Å. Ag has 5 Ag (4 at 2.89 and 1 at 2.97 Å) and 5 Sc (4 at 2.90 and 1 at 2.96 Å).", "Formation energy: −0.291 eV per atom, from hcp Sc (space group P6_3/mmc, ferromagnetic in r²SCAN+D4, unlike the real metal; the moments lower it by about 40 meV per atom) and fcc Ag (space group Fm-3m).", "Magnetism: no moments. No lower state came from starting with parallel spins.", "Band gap (r²SCAN+D4): none, so it is a metal. The density of states at the Fermi level, averaged over about 0.1 eV, is 0.36 per eV per atom."]}, "run_times": {"this_calculation": ["r²SCAN+D4 single point, 4 runs (3 atoms): from 5 s (576 k-points, light settings) to 9 s (576 k-points, spin-polarised, light settings) on 4 vCPUs (Intel Xeon), summing to 27 s.", "r²SCAN+D4 relaxation (3 atoms, 864 k-points, 6 steps): 11 s on 4 vCPUs (Intel Xeon).", "r²SCAN+D4 relaxation (3 atoms, 4,000 k-points, 5 steps): 6 s on 16 vCPUs (AMD EPYC).", "r²SCAN+D4 single point with band energies (3 atoms, 864 k-points, bands at 348 k-points): 18 s on 4 vCPUs (Intel Xeon).", "Together these used 5.3 vCPU-minutes."]}}